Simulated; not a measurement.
{"formula": "SrHo2S4", "space_group": "Pnma", "property": "surface energy and band edges", "of": {"face": "(1 0 1)", "terminations": ["S, with S at 0.45 Å, Ho at 0.53 Å, S at 0.77 Å and S at 1.28 Å beneath it as cut", "S, with Ho at 1.86 Å beneath it as cut"]}, "method": {"name": "r²SCAN on a slab", "program": "our DFT code"}, "notes": ["The cut isn't flat, but goes round some atoms.", "The cut breaks 10.8 Sr–S (3.08 to 3.30 Å) and 5.4 Ho–S (2.70 to 2.74 Å) bonds per nm², for the two new faces together.", "The slab's two sides differ, so its energy and stress are their means, and any pair of numbers is in the order of the terminations.", "The slab is bare and stoichiometric. A learned potential (PET-OMat) chose its cut and starting positions, from which r²SCAN relaxed it, with its middle held.", "The remaining notes are on the crystal's structure and ground state.", "Ho is calculated as trivalent, with its 4f electrons held in the core, so their moment and levels are left out. Its PAW file is pslibrary's, regenerated with an added f projector that was set by agreement with VASP.", "The gap in r²SCAN is usually too narrow, but the 4f levels that are left out, above all Pr's and Tb's, can really lie inside a wide gap, and make the real one narrower still."], "caution": "Some of these results are doubtful; see the notes after them.", "structure": {"cell": {"a": 11.998, "b": 3.967, "c": 14.274}, "sites": [["Sr", "4c", 0.2417, 0.25, 0.1624], ["Ho", "4c", 0.066, 0.25, 0.3896], ["Ho", "4c", 0.0817, 0.25, 0.8996], ["S", "4c", 0.0864, 0.25, 0.5777], ["S", "4c", 0.2936, 0.25, 0.8275], ["S", "4c", 0.3715, 0.25, 0.5275], ["S", "4c", 0.4757, 0.25, 0.2841]], "relaxed_in": "r²SCAN", "starting_structure": "a calculated one from the Materials Project", "slab": {"atoms": 84, "thickness_A": 27.6, "surface_cell": {"a": 3.97, "b": 18.65, "gamma": 90.0}}}, "values": {"mean_surface_energy_J_per_m2": null, "ionisation_energy_eV": null, "electron_affinity_eV": null}, "ground_state": {"method": "r²SCAN", "program": "our DFT code", "energy_above_hull_meV_per_atom": 0, "magnetic_order_without_4f_moments": "none"}, "notes_on_the_results": {"notes": ["More than 3.5 Å below the face, neighbouring atoms move 0.6 Å against each other as the slab relaxes, so it may no longer be a piece of this crystal. So its figures are unreliable, and none is given as a value."], "on_the_method": {"known_error": "None applies, since it gives no value."}}, "run_times": {"this_property": ["The learned potential PET-OMat, first guess at the structure, which DFT may not use (28 atoms): 8 s on 4 vCPUs (AMD EPYC).", "The learned potential PET-OMat, screening and relaxations of candidate slabs, 3 runs (at most 128 atoms): from 50 s (1 face) to 7.3 min (13 faces) on 16 vCPUs (AMD EPYC), summing to 11 min.", "Our DFT code, r²SCAN relaxation in a fixed cell, 6 runs (cell with vacuum): from 22 s (28 atoms, 10 k-points, 4 steps) to 84 s (84 atoms, 5 k-points, 6 steps) on 16 vCPUs (AMD EPYC), summing to 5.0 min.", "Our DFT code, r²SCAN single point, 7 runs (28 atoms): from 29 s (4 k-points, cell with vacuum) to 49 s (12 k-points, cell with vacuum) on 4 vCPUs (AMD EPYC), summing to 4.4 min.", "Our DFT code, r²SCAN single point, 5 runs (12 k-points, cell with vacuum): from 36 s (56 atoms) to 4.0 min (84 atoms) on 16 vCPUs (AMD EPYC), summing to 8.3 min.", "Our DFT code, r²SCAN single point with band energies, 3 runs (12 k-points, cell with vacuum): from 88 s (56 atoms, bands at 21 k-points) to 3.2 min (84 atoms, bands at 15 k-points) on 16 vCPUs (AMD EPYC), summing to 6.1 min.", "Our DFT code, r²SCAN single point with band energies (28 atoms, 12 k-points, bands at 1 k-point): 20 s on 4 vCPUs (AMD EPYC).", "Our DFT code, HSE06 single point (28 atoms, 12 k-points): 1.7 min on 32 vCPUs (AMD EPYC).", "Our DFT code, HSE06 single point, 2 runs (28 atoms, cell with vacuum): 3.0 min (4 k-points) and 11 min (8 k-points) on 16 vCPUs (AMD EPYC).", "Together these used 13 vCPU-hours.", "These runs were for 3 cuts of its faces together."]}}